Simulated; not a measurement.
{"material": "monolayer ZrSe₃ on Pd(111)", "family": "contacts to monolayer semiconductors", "design": {"channel": "ZrSe3", "contact": "Pd", "face": null}, "system": "monolayer ZrSe₃ on Pd(111)", "channel": "ZrSe₃", "contact": "Pd", "contact_structure": "fcc", "contact_face": "(111)", "method": "One unstrained sheet on a slab of the contact, relaxed in r²SCAN+rVV10 by our DFT code, with 0.1 eV of Gaussian smearing, from a structure that the learned potential PET-MAD had chosen and relaxed. The free sheet's HSE06 band edges, with spin–orbit shifts from r²SCAN in VASP, are placed by the electrostatic potential at the sheet's innermost atoms. The values are the cells' weighted mean.", "check_against_measurements": {"summary": "Against published spectra of 18 monolayers on clean conductors (such as those of Bruix et al.), hole barriers were 0.20 eV off (root mean square, and 0.64 at worst), and the change from one channel to another 0.13 eV off, while three monolayer transistors' electron barriers (Xing et al. and Liu et al.) were 0.16 to 0.63 eV under the calculated ones. The change from one contact to another is much less sure: in those spectra it was 0.23 eV off, no better than predicting no change (0.20), and in devices, mostly of thicker flakes that were calculated as one sheet, it was 0.34 eV off against 0.42, a gain that rests on one laboratory's series, with only 5 of 14 large calculated changes measured at half their size or more. One more measured contact gave no result, as its relaxation didn't settle. A later comparison, with one spectrum each of MoSSe, WSSe, PtTe₂, phosphorene, arsenene and PbI₂ (such as that of Sakano et al.), was worse: their hole barriers were 0.38 eV off (0.73 for phosphorene), and a change of channel 0.41 eV, against 0.73 for predicting none. Beyond those, only the dichalcogenides of Mo and W, PtSe₂, InSe and GaSe were compared. The other properties, the metallic compounds and most of the other contacts weren't.", "properties": {"electron barrier": {"bar": "missed, with an error of 0.23 eV in a change of contact in spectra, against 0.20 for predicting no change, though it met the bar in devices and, over all the spectra, for a change of channel", "least_change_taken_as_resolved": "0.45 eV"}, "hole barrier": {"bar": "missed, with an error of 0.23 eV in a change of contact in spectra, against 0.20 for predicting no change, though it met the bar in devices and, over all the spectra, for a change of channel", "least_change_taken_as_resolved": "0.45 eV"}}, "failed": {"a barrier's change between two contacts, against spectra": "an error in a change of 0.23 eV, against a bar of 0.40 and 0.20 for predicting no change, though it beat that against devices"}}, "limits": "This is an ideal, clean and static contact to an undoped sheet, unlike a metal that is evaporated straight onto one. The free sheet's edges are moved rigidly, which leaves out the contact's screening of the gap and the mixing of their states. Barriers read from transistors can be far lower. Only pure Fe, Co and Ni have spin, and no charge density wave is looked for, though a contact's free top layer can relax into one. The sheet can shift one thin slab's work function by up to about 0.3 eV.", "caution": "Some of these results are doubtful; see the notes after them.", "definitions": "The electron barrier is the sheet's conduction edge less the Fermi level, and the hole barrier the Fermi level less its valence edge. The spacing is between the two facing planes of atoms. The work of separation parts the two without letting either relax.", "free_sheet": {"structure": "ZrSe₃ type", "lattice_A": [3.761, 5.448], "ionisation_energy_eV": 5.752, "electron_affinity_eV": 4.528}, "values": {"electron_barrier_eV": 0.373, "hole_barrier_eV": 0.85, "work_function_of_slab_underside_eV": 5.36, "vacuum_level_change_on_adding_sheet_eV": -0.37, "rigid_work_of_separation_J_per_m2": 1.781, "spacing_between_outer_planes_A": 2.237}, "cells": [{"contact_thickness": "4 planes", "contact_strains": [-0.0095, -0.013], "area_A2": 102.46, "weight": 0.5, "values": {"electron_barrier_eV": 0.374, "hole_barrier_eV": 0.85, "work_function_of_slab_underside_eV": 5.363, "vacuum_level_change_on_adding_sheet_eV": -0.368, "rigid_work_of_separation_J_per_m2": 1.751, "spacing_between_outer_planes_A": 2.236}, "largest_force_eV_per_A": 0.014, "structure_from_learned_potential": {"cell_A": [[0.0, 5.448, 0.0], [-18.805, 0.0, 0.0], [0.0, 0.0, 29.321]], "symbols": ["Zr", "Zr", "Se", "Se", "Se", "Se", "Se", "Se", "Zr", "Zr", "Se", "Se", "Se", "Se", "Se", "Se", "Zr", "Zr", "Se", "Se", "Se", "Se", "Se", "Se", "Zr", "Zr", "Se", "Se", "Se", "Se", "Se", "Se", "Zr", "Zr", "Se", "Se", "Se", "Se", "Se", "Se", "Pd", "Pd", "Pd", "Pd", "Pd", "Pd", "Pd", "Pd", "Pd", "Pd", "Pd", "Pd", "Pd", "Pd", "Pd", "Pd", "Pd", "Pd", "Pd", "Pd", "Pd", "Pd", "Pd", "Pd", "Pd", "Pd", "Pd", "Pd", "Pd", "Pd", "Pd", "Pd", "Pd", "Pd", "Pd", "Pd", "Pd", "Pd", "Pd", "Pd", "Pd", "Pd", "Pd", "Pd", "Pd", "Pd", "Pd", "Pd", "Pd", "Pd", "Pd", "Pd", "Pd", "Pd", "Pd", "Pd", "Pd", "Pd", "Pd", "Pd", "Pd", "Pd", "Pd", "Pd"], "positions_A": [[-32.472, 4.082, 20.704], [-30.579, 6.812, 17.707], [-32.453, 5.448, 16.218], [-30.571, 5.251, 22.321], [-32.453, 8.177, 16.222], [-30.57, 8.344, 22.302], [-32.479, 6.809, 19.674], [-30.58, 9.535, 18.732], [-28.679, 4.081, 20.69], [-26.802, 6.813, 17.64], [-28.712, 5.446, 16.206], [-26.772, 5.254, 22.28], [-28.714, 8.176, 16.209], [-26.771, 8.344, 22.261], [-28.664, 6.809, 19.66], [-26.808, 9.536, 18.668], [-24.917, 4.084, 20.61], [-23.066, 6.812, 17.531], [-24.982, 5.455, 15.992], [-23.029, 5.261, 22.212], [-24.983, 8.17, 15.996], [-23.028, 8.35, 22.199], [-24.894, 6.811, 19.573], [-23.072, 9.536, 18.565], [-21.176, 4.086, 20.554], [-19.262, 6.808, 17.565], [-21.151, 5.47, 16.05], [-19.333, 5.262, 22.224], [-21.15, 8.145, 16.053], [-19.335, 8.351, 22.214], [-21.179, 6.811, 19.524], [-19.265, 9.535, 18.59], [-17.43, 4.084, 20.64], [-15.546, 6.812, 17.663], [-17.358, 5.452, 16.016], [-15.571, 5.256, 22.302], [-17.36, 8.164, 16.021], [-15.571, 8.346, 22.287], [-17.444, 6.81, 19.608], [-15.542, 9.536, 18.692], [-16.423, 4.089, 13.848], [-16.42, 1.365, 14.03], [-14.079, 2.722, 13.856], [-11.754, 4.085, 13.845], [-14.08, 0.006, 13.853], [-11.753, 1.361, 13.878], [-9.429, 2.722, 13.852], [-7.094, 4.087, 13.842], [-9.429, 0.006, 13.85], [-7.096, 1.363, 13.999], [-4.716, 2.724, 13.888], [-2.359, 4.085, 13.855], [-4.716, 0.001, 13.886], [-2.364, 1.36, 13.957], [0.017, 2.725, 13.884], [0.016, 0.002, 13.883], [-17.238, 0.0, 11.585], [-17.238, 2.724, 11.585], [-14.888, 4.086, 11.585], [-12.537, 0.0, 11.585], [-14.888, 1.362, 11.585], [-12.537, 2.724, 11.585], [-10.186, 4.086, 11.585], [-7.836, 5.448, 11.585], [-10.186, 1.362, 11.585], [-7.836, 2.724, 11.585], [-5.485, 4.086, 11.585], [-3.134, 0.0, 11.585], [-5.485, 1.362, 11.585], [-3.134, 2.724, 11.585], [-0.784, 4.086, 11.585], [-0.784, 1.362, 11.585], [-18.022, 1.362, 9.301], [-18.022, 4.086, 9.301], [-15.671, 5.448, 9.301], [-13.32, 1.362, 9.301], [-15.671, 2.724, 9.301], [-13.32, 4.086, 9.301], [-10.97, 5.448, 9.301], [-8.619, 1.362, 9.301], [-10.97, 2.724, 9.301], [-8.619, 4.086, 9.301], [-6.268, 5.448, 9.301], [-3.918, 1.362, 9.301], [-6.268, 2.724, 9.301], [-3.918, 4.086, 9.301], [-1.567, 5.448, 9.301], [-1.567, 2.724, 9.301], [0.0, 2.724, 7.0], [0.0, 0.0, 7.0], [-16.455, 1.362, 7.0], [-14.104, 2.724, 7.0], [-16.455, 4.086, 7.0], [-14.104, 0.0, 7.0], [-11.753, 1.362, 7.0], [-9.403, 2.724, 7.0], [-11.753, 4.086, 7.0], [-9.403, 0.0, 7.0], [-7.052, 1.362, 7.0], [-4.701, 2.724, 7.0], [-7.052, 4.086, 7.0], [-4.701, 0.0, 7.0], [-2.351, 1.362, 7.0], [-2.351, 4.086, 7.0]]}, "structure_after_dft": {"cell_A": [[0.0, 5.448, 0.0], [-18.805, 0.0, 0.0], [0.0, 0.0, 29.321]], "symbols": ["Zr", "Zr", "Se", "Se", "Se", "Se", "Se", "Se", "Zr", "Zr", "Se", "Se", "Se", "Se", "Se", "Se", "Zr", "Zr", "Se", "Se", "Se", "Se", "Se", "Se", "Zr", "Zr", "Se", "Se", "Se", "Se", "Se", "Se", "Zr", "Zr", "Se", "Se", "Se", "Se", "Se", "Se", "Pd", "Pd", "Pd", "Pd", "Pd", "Pd", "Pd", "Pd", "Pd", "Pd", "Pd", "Pd", "Pd", "Pd", "Pd", "Pd", "Pd", "Pd", "Pd", "Pd", "Pd", "Pd", "Pd", "Pd", "Pd", "Pd", "Pd", "Pd", "Pd", "Pd", "Pd", "Pd", "Pd", "Pd", "Pd", "Pd", "Pd", "Pd", "Pd", "Pd", "Pd", "Pd", "Pd", "Pd", "Pd", "Pd", "Pd", "Pd", "Pd", "Pd", "Pd", "Pd", "Pd", "Pd", "Pd", "Pd", "Pd", "Pd", "Pd", "Pd", "Pd", "Pd", "Pd", "Pd"], "positions_A": [[-32.471, 4.084, 20.651], [-30.59, 6.808, 17.642], [-32.479, 5.429, 16.215], [-30.569, 5.263, 22.255], [-32.479, 8.188, 16.215], [-30.569, 8.352, 22.253], [-32.477, 6.808, 19.649], [-30.586, 9.532, 18.685], [-28.684, 4.084, 20.631], [-26.809, 6.808, 17.608], [-28.707, 5.428, 16.208], [-26.79, 5.262, 22.231], [-28.707, 8.189, 16.208], [-26.79, 8.351, 22.228], [-28.677, 6.808, 19.628], [-26.802, 9.532, 18.639], [-24.923, 4.084, 20.59], [-23.064, 6.808, 17.551], [-24.95, 5.433, 16.024], [-23.043, 5.263, 22.199], [-24.95, 8.183, 16.025], [-23.043, 8.351, 22.198], [-24.91, 6.808, 19.584], [-23.065, 9.532, 18.576], [-21.18, 4.084, 20.565], [-19.272, 6.809, 17.6], [-21.15, 5.446, 16.09], [-19.328, 5.263, 22.219], [-21.151, 8.171, 16.091], [-19.328, 8.352, 22.218], [-21.188, 6.808, 19.57], [-19.277, 9.533, 18.61], [-17.43, 4.084, 20.631], [-15.555, 6.808, 17.64], [-17.409, 5.434, 16.07], [-15.554, 5.263, 22.263], [-17.409, 8.184, 16.07], [-15.554, 8.352, 22.261], [-17.439, 6.808, 19.633], [-15.556, 9.532, 18.672], [-16.434, 4.085, 13.831], [-16.439, 1.361, 14.039], [-14.102, 2.712, 13.84], [-11.78, 4.085, 13.834], [-14.102, 0.009, 13.84], [-11.778, 1.361, 13.962], [-9.459, 2.713, 13.841], [-7.124, 4.085, 13.825], [-9.459, 0.009, 13.841], [-7.117, 1.361, 14.008], [-4.731, 2.72, 13.876], [-2.377, 4.085, 13.833], [-4.731, 0.002, 13.876], [-2.374, 1.361, 13.98], [0.007, 2.72, 13.87], [0.007, 0.002, 13.87], [-17.238, 0.0, 11.582], [-17.238, 2.724, 11.582], [-14.888, 4.086, 11.582], [-12.537, 0.0, 11.582], [-14.888, 1.362, 11.582], [-12.537, 2.724, 11.582], [-10.186, 4.086, 11.582], [-7.836, 5.448, 11.582], [-10.186, 1.362, 11.582], [-7.836, 2.724, 11.582], [-5.485, 4.086, 11.582], [-3.134, 0.0, 11.582], [-5.485, 1.362, 11.582], [-3.134, 2.724, 11.582], [-0.784, 4.086, 11.582], [-0.784, 1.362, 11.582], [-18.022, 1.362, 9.31], [-18.022, 4.086, 9.31], [-15.671, 5.448, 9.31], [-13.32, 1.362, 9.31], [-15.671, 2.724, 9.31], [-13.32, 4.086, 9.31], [-10.97, 5.448, 9.31], [-8.619, 1.362, 9.31], [-10.97, 2.724, 9.31], [-8.619, 4.086, 9.31], [-6.268, 5.448, 9.31], [-3.918, 1.362, 9.31], [-6.268, 2.724, 9.31], [-3.918, 4.086, 9.31], [-1.567, 5.448, 9.31], [-1.567, 2.724, 9.31], [0.0, 2.724, 7.021], [0.0, 0.0, 7.021], [-16.455, 1.362, 7.021], [-14.104, 2.724, 7.021], [-16.455, 4.086, 7.021], [-14.104, 0.0, 7.021], [-11.753, 1.362, 7.021], [-9.403, 2.724, 7.021], [-11.753, 4.086, 7.021], [-9.403, 0.0, 7.021], [-7.052, 1.362, 7.021], [-4.701, 2.724, 7.021], [-7.052, 4.086, 7.021], [-4.701, 0.0, 7.021], [-2.351, 1.362, 7.021], [-2.351, 4.086, 7.021]]}}, {"contact_thickness": "5 planes", "contact_strains": [-0.0095, -0.013], "area_A2": 102.46, "weight": 0.5, "values": {"electron_barrier_eV": 0.373, "hole_barrier_eV": 0.851, "work_function_of_slab_underside_eV": 5.357, "vacuum_level_change_on_adding_sheet_eV": -0.372, "rigid_work_of_separation_J_per_m2": 1.811, "spacing_between_outer_planes_A": 2.238}, "largest_force_eV_per_A": 0.023, "structure_from_learned_potential": {"cell_A": [[0.0, 5.448, 0.0], [-18.805, 0.0, 0.0], [0.0, 0.0, 31.606]], "symbols": ["Zr", "Zr", "Se", "Se", "Se", "Se", "Se", "Se", "Zr", "Zr", "Se", "Se", "Se", "Se", "Se", "Se", "Zr", "Zr", "Se", "Se", "Se", "Se", "Se", "Se", "Zr", "Zr", "Se", "Se", "Se", "Se", "Se", "Se", "Zr", "Zr", "Se", "Se", "Se", "Se", "Se", "Se", "Pd", "Pd", "Pd", "Pd", "Pd", "Pd", "Pd", "Pd", "Pd", "Pd", "Pd", "Pd", "Pd", "Pd", "Pd", "Pd", "Pd", "Pd", "Pd", "Pd", "Pd", "Pd", "Pd", "Pd", "Pd", "Pd", "Pd", "Pd", "Pd", "Pd", "Pd", "Pd", "Pd", "Pd", "Pd", "Pd", "Pd", "Pd", "Pd", "Pd", "Pd", "Pd", "Pd", "Pd", "Pd", "Pd", "Pd", "Pd", "Pd", "Pd", "Pd", "Pd", "Pd", "Pd", "Pd", "Pd", "Pd", "Pd", "Pd", "Pd", "Pd", "Pd", "Pd", "Pd", "Pd", "Pd", "Pd", "Pd", "Pd", "Pd", "Pd", "Pd", "Pd", "Pd", "Pd", "Pd", "Pd", "Pd", "Pd", "Pd"], "positions_A": [[-18.36, 4.087, 22.99], [-16.47, 6.815, 19.996], [-18.34, 5.448, 18.503], [-16.458, 5.26, 24.606], [-18.342, 8.178, 18.507], [-16.458, 8.351, 24.589], [-18.371, 6.813, 21.96], [-16.469, 9.539, 21.018], [-14.566, 4.088, 22.976], [-12.693, 6.814, 19.922], [-14.606, 5.449, 18.492], [-12.656, 5.258, 24.562], [-14.606, 8.179, 18.496], [-12.658, 8.348, 24.544], [-14.552, 6.813, 21.945], [-12.698, 9.538, 20.951], [-10.805, 4.085, 22.89], [-8.956, 6.811, 19.814], [-10.872, 5.452, 18.275], [-8.916, 5.255, 24.496], [-10.874, 8.168, 18.276], [-8.917, 8.344, 24.477], [-10.784, 6.811, 21.854], [-8.959, 9.535, 20.847], [-7.064, 4.082, 22.837], [-5.153, 6.808, 19.846], [-7.042, 5.47, 18.332], [-5.221, 5.254, 24.511], [-7.041, 8.145, 18.334], [-5.22, 8.344, 24.491], [-7.068, 6.808, 21.806], [-5.154, 9.534, 20.871], [-3.317, 4.084, 22.921], [-1.435, 6.812, 19.946], [-3.25, 5.449, 18.3], [-1.461, 5.257, 24.587], [-3.249, 8.161, 18.3], [-1.459, 8.347, 24.568], [-3.334, 6.81, 21.888], [-1.429, 9.537, 20.975], [-16.456, 4.087, 16.128], [-16.454, 1.363, 16.163], [-14.131, 2.722, 16.137], [-11.796, 4.085, 16.125], [-14.131, 0.006, 16.135], [-11.797, 1.36, 16.283], [-9.418, 2.723, 16.171], [-7.06, 4.085, 16.138], [-9.417, -0.001, 16.171], [-7.066, 1.36, 16.24], [-4.685, 2.724, 16.167], [-2.318, 4.087, 16.134], [-4.685, 0.0, 16.169], [-2.316, 1.362, 16.312], [0.025, 2.722, 16.141], [0.024, 0.007, 16.138], [-17.238, 0.0, 13.867], [-17.238, 2.724, 13.867], [-14.888, 4.086, 13.867], [-12.537, 0.0, 13.867], [-14.888, 1.362, 13.867], [-12.537, 2.724, 13.867], [-10.186, 4.086, 13.867], [-7.836, 5.448, 13.867], [-10.186, 1.362, 13.867], [-7.836, 2.724, 13.867], [-5.485, 4.086, 13.867], [-3.134, 0.0, 13.867], [-5.485, 1.362, 13.867], [-3.134, 2.724, 13.867], [-0.784, 4.086, 13.867], [-0.784, 1.362, 13.867], [-18.022, 1.362, 11.579], [-18.022, 4.086, 11.579], [-15.671, 5.448, 11.579], [-13.32, 1.362, 11.579], [-15.671, 2.724, 11.579], [-13.32, 4.086, 11.579], [-10.97, 5.448, 11.579], [-8.619, 1.362, 11.579], [-10.97, 2.724, 11.579], [-8.619, 4.086, 11.579], [-6.268, 5.448, 11.579], [-3.918, 1.362, 11.579], [-6.268, 2.724, 11.579], [-3.918, 4.086, 11.579], [-1.567, 5.448, 11.579], [-1.567, 2.724, 11.579], [0.0, 2.724, 9.3], [0.0, 0.0, 9.3], [-16.455, 1.362, 9.3], [-14.104, 2.724, 9.3], [-16.455, 4.086, 9.3], [-14.104, 0.0, 9.3], [-11.753, 1.362, 9.3], [-9.403, 2.724, 9.3], [-11.753, 4.086, 9.3], [-9.403, 0.0, 9.3], [-7.052, 1.362, 9.3], [-4.701, 2.724, 9.3], [-7.052, 4.086, 9.3], [-4.701, 0.0, 9.3], [-2.351, 1.362, 9.3], [-2.351, 4.086, 9.3], [-0.784, 4.086, 7.0], [-0.784, 1.362, 7.0], [-17.238, 2.724, 7.0], [-14.888, 4.086, 7.0], [-17.238, 5.448, 7.0], [-14.888, 1.362, 7.0], [-12.537, 2.724, 7.0], [-10.186, 4.086, 7.0], [-12.537, 5.448, 7.0], [-10.186, 1.362, 7.0], [-7.836, 2.724, 7.0], [-5.485, 4.086, 7.0], [-7.836, 0.0, 7.0], [-5.485, 1.362, 7.0], [-3.134, 2.724, 7.0], [-3.134, 0.0, 7.0]]}, "structure_after_dft": {"cell_A": [[0.0, 5.448, 0.0], [-18.805, 0.0, 0.0], [0.0, 0.0, 31.606]], "symbols": ["Zr", "Zr", "Se", "Se", "Se", "Se", "Se", "Se", "Zr", "Zr", "Se", "Se", "Se", "Se", "Se", "Se", "Zr", "Zr", "Se", "Se", "Se", "Se", "Se", "Se", "Zr", "Zr", "Se", "Se", "Se", "Se", "Se", "Se", "Zr", "Zr", "Se", "Se", "Se", "Se", "Se", "Se", "Pd", "Pd", "Pd", "Pd", "Pd", "Pd", "Pd", "Pd", "Pd", "Pd", "Pd", "Pd", "Pd", "Pd", "Pd", "Pd", "Pd", "Pd", "Pd", "Pd", "Pd", "Pd", "Pd", "Pd", "Pd", "Pd", "Pd", "Pd", "Pd", "Pd", "Pd", "Pd", "Pd", "Pd", "Pd", "Pd", "Pd", "Pd", "Pd", "Pd", "Pd", "Pd", "Pd", "Pd", "Pd", "Pd", "Pd", "Pd", "Pd", "Pd", "Pd", "Pd", "Pd", "Pd", "Pd", "Pd", "Pd", "Pd", "Pd", "Pd", "Pd", "Pd", "Pd", "Pd", "Pd", "Pd", "Pd", "Pd", "Pd", "Pd", "Pd", "Pd", "Pd", "Pd", "Pd", "Pd", "Pd", "Pd", "Pd", "Pd"], "positions_A": [[-18.359, 4.084, 22.92], [-16.476, 6.808, 19.911], [-18.371, 5.428, 18.489], [-16.46, 5.262, 24.527], [-18.37, 8.188, 18.489], [-16.46, 8.353, 24.525], [-18.365, 6.808, 21.918], [-16.473, 9.532, 20.957], [-14.573, 4.084, 22.904], [-12.692, 6.807, 19.885], [-14.59, 5.426, 18.483], [-12.683, 5.261, 24.512], [-14.59, 8.189, 18.483], [-12.683, 8.352, 24.509], [-14.566, 6.808, 21.901], [-12.686, 9.532, 20.92], [-10.812, 4.084, 22.874], [-8.955, 6.807, 19.846], [-10.831, 5.434, 18.312], [-8.932, 5.262, 24.486], [-10.831, 8.181, 18.312], [-8.932, 8.352, 24.483], [-10.802, 6.807, 21.872], [-8.953, 9.532, 20.864], [-7.068, 4.084, 22.849], [-5.161, 6.808, 19.882], [-7.044, 5.453, 18.368], [-5.213, 5.262, 24.503], [-7.045, 8.163, 18.368], [-5.213, 8.352, 24.5], [-7.073, 6.808, 21.854], [-5.169, 9.532, 20.892], [-3.318, 4.084, 22.908], [-1.45, 6.808, 19.915], [-3.303, 5.434, 18.348], [-1.44, 5.262, 24.538], [-3.302, 8.182, 18.348], [-1.439, 8.353, 24.536], [-3.326, 6.808, 21.912], [-1.448, 9.532, 20.948], [-16.476, 4.085, 16.12], [-16.474, 1.361, 16.239], [-14.156, 2.715, 16.114], [-11.818, 4.085, 16.114], [-14.156, 0.007, 16.114], [-11.815, 1.361, 16.278], [-9.435, 2.721, 16.153], [-7.076, 4.085, 16.118], [-9.434, 0.001, 16.153], [-7.072, 1.361, 16.244], [-4.689, 2.721, 16.151], [-2.329, 4.085, 16.118], [-4.689, 0.001, 16.151], [-2.33, 1.36, 16.288], [0.008, 2.714, 16.115], [0.008, 0.006, 16.115], [-17.238, 0.0, 13.86], [-17.238, 2.724, 13.86], [-14.888, 4.086, 13.86], [-12.537, 0.0, 13.86], [-14.888, 1.362, 13.86], [-12.537, 2.724, 13.86], [-10.186, 4.086, 13.86], [-7.836, 5.448, 13.86], [-10.186, 1.362, 13.86], [-7.836, 2.724, 13.86], [-5.485, 4.086, 13.86], [-3.134, 0.0, 13.86], [-5.485, 1.362, 13.86], [-3.134, 2.724, 13.86], [-0.784, 4.086, 13.86], [-0.784, 1.362, 13.86], [-18.022, 1.362, 11.587], [-18.022, 4.086, 11.587], [-15.671, 5.448, 11.587], [-13.32, 1.362, 11.587], [-15.671, 2.724, 11.587], [-13.32, 4.086, 11.587], [-10.97, 5.448, 11.587], [-8.619, 1.362, 11.587], [-10.97, 2.724, 11.587], [-8.619, 4.086, 11.587], [-6.268, 5.448, 11.587], [-3.918, 1.362, 11.587], [-6.268, 2.724, 11.587], [-3.918, 4.086, 11.587], [-1.567, 5.448, 11.587], [-1.567, 2.724, 11.587], [0.0, 2.724, 9.314], [0.0, 0.0, 9.314], [-16.455, 1.362, 9.314], [-14.104, 2.724, 9.314], [-16.455, 4.086, 9.314], [-14.104, 0.0, 9.314], [-11.753, 1.362, 9.314], [-9.403, 2.724, 9.314], [-11.753, 4.086, 9.314], [-9.403, 0.0, 9.314], [-7.052, 1.362, 9.314], [-4.701, 2.724, 9.314], [-7.052, 4.086, 9.314], [-4.701, 0.0, 9.314], [-2.351, 1.362, 9.314], [-2.351, 4.086, 9.314], [-0.784, 4.086, 7.029], [-0.784, 1.362, 7.029], [-17.238, 2.724, 7.029], [-14.888, 4.086, 7.029], [-17.238, 5.448, 7.029], [-14.888, 1.362, 7.029], [-12.537, 2.724, 7.029], [-10.186, 4.086, 7.029], [-12.537, 5.448, 7.029], [-10.186, 1.362, 7.029], [-7.836, 2.724, 7.029], [-5.485, 4.086, 7.029], [-7.836, 0.0, 7.029], [-5.485, 1.362, 7.029], [-3.134, 2.724, 7.029], [-3.134, 0.0, 7.029]]}}], "notes_on_the_results": {"notes": ["a bond in the sheet has changed by over 10%, so the barriers only say where the free sheet's edges would lie"]}, "run_times": ["starting structure from the learned potential PET-MAD, 2 runs (104 to 120 atoms): 56 to 90 s each on 16 vCPUs (AMD EPYC, Intel Xeon).", "r²SCAN+rVV10 relaxation in our DFT code, 2 runs (104 to 120 atoms): 747 to 759 s each on 60 vCPUs (AMD EPYC).", "r²SCAN+rVV10 single point in our DFT code, 2 runs (104 to 120 atoms): 305 to 336 s each on 60 vCPUs (AMD EPYC).", "r²SCAN+rVV10 single points on the whole and its two parts in our DFT code, 2 runs (104 to 120 atoms): 272 to 469 s each on 60 vCPUs (AMD EPYC)."]}